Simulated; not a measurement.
{"formula": "C7H13BCl3NTi", "space_group": "P2_1", "property": "spin–orbit splittings at the band edges", "method": {"name": "r²SCAN with spin–orbit coupling", "program": "dft", "known_error": "In our tests on 11 semiconductors with no atom heavier than tellurium, r²SCAN's split-off energies were typically 5% under the measured ones (in Carrier and Wei, arXiv:cond-mat/0403409), while its gaps are usually too narrow, and its spin splittings have had only one test against measurement (Sakano et al., arXiv:1205.3005)."}, "notes": ["The bands, and so the gap, were made self-consistent with spin–orbit coupling, with no atom moved.", "Coordinates of k are in the reciprocal axes of the conventional cell.", "The remaining notes are on the crystal's structure and ground state.", "In a crystal of molecules, the gap in r²SCAN+rVV10 was typically 35 to 45% narrower than by G₀W₀ in our tests."], "caution": "The crystal's structure or ground state is in some doubt; see the notes after the results.", "structure": {"cell": {"a": 6.549, "b": 12.333, "c": 7.514, "beta": 105.86}, "sites": [["N", "2a", 0.2106, 0.0025, 0.4648], ["H", "2a", -0.0047, -0.0009, 0.1996], ["H", "2a", 0.0762, 0.1304, 0.2877], ["H", "2a", 0.1334, 0.8357, 0.3829], ["H", "2a", 0.2542, 0.0467, 0.2098], ["H", "2a", 0.2847, 0.2304, 0.5421], ["H", "2a", 0.2711, 0.6945, 0.6633], ["H", "2a", 0.3335, 0.4455, 0], ["H", "2a", 0.3531, 0.7484, 0.8906], ["H", "2a", 0.4206, 0.2136, 0.7774], ["H", "2a", 0.4627, 0.2353, 0.2411], ["H", "2a", 0.4468, 0.6911, 0.3933], ["H", "2a", 0.4284, 0.9173, 0.0549], ["H", "2a", 0.5005, 0.0532, 0.0258], ["Ti", "2a", 0.015, 0.968, 0.6674], ["B", "2a", 0.3436, 0.0575, 0.6298], ["C", "2a", 0.1282, 0.0472, 0.2795], ["C", "2a", 0.2076, 0.8906, 0.4942], ["C", "2a", 0.3264, 0.8665, 0.6753], ["C", "2a", 0.4013, 0.1802, 0.6391], ["C", "2a", 0.3721, 0.7549, 0.7512], ["C", "2a", 0.3921, 0.9656, 0.7712], ["C", "2a", 0.4992, 0.4707, 0.0269], ["Cl", "2a", 0.0073, 0.6278, 0.1933], ["Cl", "2a", 0.0421, 0.343, 0.1362], ["Cl", "2a", 0.2796, 0.4663, 0.5698]], "relaxed_in": "r²SCAN+rVV10", "starting_structure": "a measured one from the Crystallography Open Database"}, "values": {"r²SCAN_gap_without_the_coupling_eV": 2.01, "r²SCAN_gap_with_the_coupling_eV": 2.01, "valence_top_at": "near k = (0.42, 0, −0.08)", "conduction_bottom_at": "near k = (0, 0, 0.08)", "valence_spin_splitting_meV": 1, "valence_spin_splitting_coefficient_α_eV_Å": "under 0.05", "conduction_spin_splitting_meV": 2, "conduction_spin_splitting_coefficient_α_eV_Å": "under 0.05"}, "ground_state": {"method": "r²SCAN+rVV10", "program": "dft", "energy_above_hull_meV_per_atom": 126, "magnetic_order": "none"}, "notes_on_the_results": {"notes": ["Without the coupling, neither edge is a threefold level that lies clear of the other bands, so no split-off energy is given.", "Spins at the valence edge: the band's two branches lie within 1 meV of each other. Near the zone-boundary point k = (0.5, 0, 0) they have no splitting that is linear in k, or one with a coefficient under 0.05 eV Å.", "Spins at the conduction edge: the band's two branches lie 2.4 meV apart. The edge lies 0.072 Å⁻¹ from Γ, where time reversal makes them meet, and under 1 meV lower than the band there. Near Γ they have no splitting that is linear in k, or one with a coefficient under 0.05 eV Å. The fit gives about 0.018, which is too small to be resolved here.", "The remaining notes are on the crystal's structure and ground state.", "The crystal's relaxation moved far from the starting structure.", "Its volume ends 6% smaller than in the measured structure from which it began. The calculation leaves out thermal and zero-point expansion."]}, "run_times": {"this_property": ["r²SCAN single point, 2 runs (52 atoms): 10 s (20 k-points) and 29 s (90 k-points) on 16 vCPUs (AMD EPYC).", "r²SCAN single point with band energies, 3 runs (52 atoms, 20 k-points): from 16 s (bands at 11 k-points) to 41 s (bands at 69 k-points) on 16 vCPUs (AMD EPYC), summing to 80 s.", "r²SCAN+SOC single point with band energies (52 atoms, 20 k-points, with a search for the band edges over many further k-points): 2.0 min on 16 vCPUs (AMD EPYC).", "Together these used 64 vCPU-minutes."]}}